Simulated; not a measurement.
{"property": "core-level binding energies and their shifts (XPS)", "surface": "aminated monoclinic HfO₂(001), with 3.8 bridging NH₂ and 3.8 bridging OH per nm²", "species": "iPrOH (isopropanol), adsorbed whole. Its O is bonded to 1 Hf of the surface. It donates 1 hydrogen bond and accepts 1 hydrogen bond.", "structure_from": "r²SCAN+rVV10 in our DFT code relaxed it, after a search with a learned potential. It's the lowest structure found in which the adsorbate stays whole, and its reactions, which may lead lower, weren't searched for. In that functional it lies at -1.15 eV from the clean slab and the free adsorbate.", "series": ["Core levels after adsorption of water and the alcohols, ROH, on aminated monoclinic HfO₂(001), with 3.8 bridging NH₂ and 3.8 bridging OH per nm², changing the group R", "Core levels after adsorption of iPrOH on monoclinic HfO₂(001), changing how the surface is ended"], "slab": "The slab was cut from the bulk crystal, with 4 trilayers, of which the lowest is held. NH₃ was split on it, at places that were sought with the learned potential PET-MAD and ranked in r²SCAN+rVV10. Its back has the same ending, which is held too. Here its cell has 32 H, 8 N, 65 O, 32 Hf and 3 C in all, on 1.06 nm², which makes 0.95 of the added species per nm². The clean face is metastable, as a rearranged form of a slab of 128 atoms lies about 0.5 eV lower in r²SCAN+rVV10.", "definition": "A binding energy is the energy that takes one electron out of that atom's core shell, with the other electrons relaxed and the nuclei held, as in the main line of an X-ray photoelectron spectrum (XPS). It counts from the clean face's vacuum level, with the substrate's own lines held where they are on the clean face, as spectra are aligned in practice. A measured spectrum counts from the sample's Fermi level, and so lies several eV lower, so it's the distances between the lines here, the substrate's included, that compare with one. A shift is this line less the other, so that a positive one is a higher binding energy. Its initial-state part is the change in the depth of the shell's Kohn–Sham level without a hole, and its final-state part is the rest, which is negative where the hole is better screened. Satellites, multiplets and vibrations are left out.", "method": "Plane-wave PAW DFT in VASP 6.6.1, in r²SCAN, HSE06 and PBEsol, all on that one structure, with a cutoff of 450 eV, real-space projectors, Gaussian smearing of 0.05 eV, the Γ point, and the Coulomb kernel cut off across the vacuum. The PAW files are H, N_GW, O, Hf_sv_GW and C. Each energy is the difference of two self-consistent total energies, with and without the hole (ΔSCF). The hole is spherical and has no spin, and the rest of the core is frozen. The runs have no spin. The electron leaves the slab. Our own classical correction turns the thin slab, with a hole in every cell, into a thick solid with one hole. It treats the hole as a charge in a layered dielectric (after Komsa and Pasquarello, Phys. Rev. Lett. 110, 095505, 2013), whose permittivity is the slab's own answer to a field in r²SCAN. With a hole the bands' fillings are held, with few or no empty bands, so VASP's warnings of too few bands and of their order are expected. The energy is minimised until a step gains under 3 meV, or for at most 16 steps (twice, if those still gain over 30), in PBEsol from the ground state's orbitals, and then in each other functional from the last one's. That aims at the state which grows out of the ground state, though where the hole pulls an empty level down, electrons can drift into it. Charges are Bader's, from critic2, and count the hole's own. They're only a rough guide to a shift, since a hole makes its atom's basin swell, and the border between two atoms of one element moves easily. So a species' gain of Bader electrons overstates what the hole draws from the slab, most of all where its atom is bonded to the surface. A bond here is a distance within about 0.4 Å of the sum of two covalent radii.", "scale": "The calculation gives only differences, so each functional is made to match one measured line of each element, which no shift depends on: O 1s at 539.9 eV in H2O gas (as given by Ozaki et al., 2016); C 1s at 290.84 eV in CH4 gas (as given by Wang and Chong, 2025); Hf 4f7/2 at 14.2 eV from the Fermi level in hafnium (as given by the X-Ray Data Booklet), with HSE06 made to match r²SCAN on HfCl4 gas instead. ", "known_errors": "Our lab check was on OH, water and small molecules on oxides, half of them on TiO₂. r²SCAN missed 14 measured shifts between two lines of one element in one sample by 0.30 eV on average, or 11% of their mean size (HSE06 by 0.31 eV and PBEsol by 0.29 eV), and by 1.1 at most, and had the right sign in 14 of the 14 of 0.2 eV or more. It missed 4 distances between lines of unlike elements by 0.34 eV on average, or 0.16% (HSE06 by 0.26 eV and PBEsol by 0.53 eV), and by 0.5 at most. That met our own marks. It had no case like this one, with such a species on this sort of substrate, so these values' errors may be larger. A transition metal's own line in a compound is less sure: r²SCAN missed 6 measured shifts of Ti, Cr, Fe and Co between gases by 0.45 eV on average, or 18% (HSE06 by 0.30 eV). The scale of Hf is set in a metallic crystal, and carries over to other materials less well. On such scales r²SCAN's binding energies of gases were off from measurements by -0.1 to +0.1 eV for Sn, -1.2 to -0.3 eV for Ti, -1.1 to -0.3 eV for Cr, +0.3 to +0.4 eV for Fe and +0.2 to +0.9 eV for Co (at most 0.3%), and no other element was tested. A distance between such a line and another element's has that error too, and shifts between like compounds should be surer. On the molecules by which we chose the PAW files, r²SCAN's shifts differed on average from those of all-electron PySCF, whose whole core relaxes, by 0.03 eV for O (2%; 8 molecules; 0.05 eV in the final-state part alone), 0.05 eV for C (1%; 10 molecules; 0.03 eV in the final-state part alone) and 0.04 eV for Hf (2%; 3 molecules; 0.25 eV in the final-state part alone). In tests on a few insulators and semiconductors, a line moved by 0.03 eV on average and 0.16 at most with the holes twice as far apart, at the same coverage (21 holes, in PBEsol); by 0.03 eV on average and 0.10 at most with a thicker slab (9 holes, in PBEsol); by 0.01 eV on average and 0.08 at most with a finer k-mesh (15 holes, in PBEsol); by 0.03 eV on average and 0.13 at most with a cutoff of 600 eV and exact projectors (9 holes, in r²SCAN). Between our thin slabs of one compound, the distance of the substrate's own lines from each other varies by up to about 0.4 eV (0.7 in SrTiO₃). No shift of a surface species from a free molecule was checked against measurements, and such a one also has the error of the face's vacuum level. The lines are for this coverage, and include the field of the species in the other cells. In three PBEsol tests outside metals, a quarter of the coverage moved a line by 0.14 to 0.37 eV, or 14 to 27% of the species' change to the vacuum level. A line also depends on its structure: bonds 0.02 Å shorter moved one molecule's Hf 4f by 0.22 eV.", "substrate": {"about": "Its own lines are of a hole on one atom near the clean slab's middle, which is only 5 Å under its outermost atoms, moved by their initial-state shifts to the mean of that element's atoms there.", "binding_energy_eV": {"Hf 4f7/2": {"r²SCAN": 20.8, "HSE06": 20.77, "PBEsol": 20.41}, "O 1s": {"r²SCAN": 534.71, "HSE06": 534.7, "PBEsol": 534.81}}, "standard_deviation_of_those_atoms'_levels_in_r²SCAN_eV": {"Hf": 0.02, "O": 0.16}, "electronic_permittivity_in_the_slab's_middle_in_r²SCAN": 4.3, "change_of_the_vacuum_level_from_the_clean_face's_in_r²SCAN_eV": -0.59}, "lines": [{"line": "O 1s", "atom": "O1", "which_is": "O in iPrOH, bonded to H and C, and to Hf of the surface", "atoms_like_it_with_itself": 1, "bond_lengths_ang": {"H": [0.99], "C": [1.44], "surface Hf": [2.38]}, "hydrogen_bonds": ["accepted from N, 2.27 Å from the H", "donated to O, 1.82 Å from the H"], "height_over_the_clean_face's_outermost_heavy_atom_ang": 0.7, "binding_energy_eV": {"r²SCAN": 537.7, "HSE06": 537.72, "PBEsol": 537.7}, "shifts": [{"from": "the substrate's own line", "eV": {"r²SCAN": 2.99, "HSE06": 3.03, "PBEsol": 2.89}, "initial-state_part_in_r²SCAN_eV": 1.74, "final-state_part_in_r²SCAN_eV": 1.25}, {"from": "free iPrOH's O bonded to H and C", "eV": {"r²SCAN": -0.79, "HSE06": -0.77, "PBEsol": -0.87}, "initial-state_part_in_r²SCAN_eV": 1.12, "final-state_part_in_r²SCAN_eV": -1.91}], "in_r²SCAN": {"bader_charge_without_and_with_the_hole_e": [-1.26, -0.8], "species'_gain_of_bader_electrons_with_the_hole": 0.17, "correction_for_the_hole's_images_already_included_eV": 3.42}}, {"line": "C 1s", "atom": "C2", "which_is": "C in iPrOH, bonded to H, O and 2 C", "atoms_like_it_with_itself": 1, "bond_lengths_ang": {"H": [1.09], "O": [1.44], "C": [1.52, 1.52]}, "height_over_the_clean_face's_outermost_heavy_atom_ang": 2.1, "binding_energy_eV": {"r²SCAN": 291.75, "HSE06": 291.84, "PBEsol": 291.71}, "shifts": [{"from": "free iPrOH's C bonded to H, O and 2 C", "eV": {"r²SCAN": -0.51, "HSE06": -0.47, "PBEsol": -0.6}, "initial-state_part_in_r²SCAN_eV": 0.74, "final-state_part_in_r²SCAN_eV": -1.25}], "in_r²SCAN": {"bader_charge_without_and_with_the_hole_e": [0.48, -0.6], "species'_gain_of_bader_electrons_with_the_hole": 0.12, "correction_for_the_hole's_images_already_included_eV": 3.62}}, {"line": "C 1s", "atom": "C3", "which_is": "C in iPrOH, bonded to 3 H and C", "atoms_like_it_with_itself": 2, "bond_lengths_ang": {"H": [1.09, 1.09, 1.09], "C": [1.52]}, "height_over_the_clean_face's_outermost_heavy_atom_ang": 2.9, "binding_energy_eV": {"r²SCAN": 290.22, "HSE06": 290.27, "PBEsol": 290.17}, "shifts": [{"from": "free iPrOH's C bonded to 3 H and C (the mean of 2 such atoms, at 290.64 eV in r²SCAN, which lie from 290.56 to 290.73)", "eV": {"r²SCAN": -0.42, "HSE06": -0.39, "PBEsol": -0.5}, "initial-state_part_in_r²SCAN_eV": 0.64, "final-state_part_in_r²SCAN_eV": -1.06}], "in_r²SCAN": {"bader_charge_without_and_with_the_hole_e": [0.0, -1.13], "species'_gain_of_bader_electrons_with_the_hole": 0.09, "correction_for_the_hole's_images_already_included_eV": 3.77}}, {"line": "Hf 4f7/2", "atom": "Hf4", "which_is": "surface Hf bonded to 5 O and N, and to O of the species", "atoms_like_it_with_itself": 1, "bond_lengths_ang": {"O": [1.99, 2.07, 2.11, 2.17, 2.24], "N": [2.21], "species O": [2.38]}, "height_over_the_clean_face's_outermost_heavy_atom_ang": -1.2, "binding_energy_eV": {"r²SCAN": 20.65, "HSE06": 20.63, "PBEsol": 20.27}, "shifts": [{"from": "the substrate's own line", "eV": {"r²SCAN": -0.15, "HSE06": -0.14, "PBEsol": -0.14}, "initial-state_part_in_r²SCAN_eV": -0.29, "final-state_part_in_r²SCAN_eV": 0.14}], "in_r²SCAN": {"bader_charge_without_and_with_the_hole_e": [2.62, 2.75], "correction_for_the_hole's_images_already_included_eV": 3.07}}], "agreement_of_the_functionals": {"shifts_whose_sign_they_agree_on": 5, "shifts_whose_sign_they_disagree_on": 0, "their_mean_span": "0.10 eV, or 10% of the shifts' mean size"}, "clean_face's_top_atoms'_binding_energies_in_r²SCAN_eV": ["Hf bonded to 5 O and N, 1.3 Å deep: 20.60", "O bonded to H and 2 Hf, 0.9 Å deep: 535.74", "Hf bonded to 6 O and N, 1.6 Å deep: 20.81", "O bonded to 2 Hf, 0.4 Å deep: 534.07", "O bonded to 3 Hf, 1.8 Å deep: 534.58", "O bonded to 4 Hf, 2.9 Å deep: 535.05"], "structure": {"about": "In Å, with z along the outward normal. The atoms with lines are numbered, and the rest of the species and the slab's nearest atoms follow.", "cell_ang": [[10.179, 0.0, 0.0], [0.0, 10.368, 0.0], [0.0, 0.0, 26.0]], "atoms": ["O1 0.00 0.00 0.00", "C2 -0.30 -0.26 1.39", "C3 0.02 0.97 2.21", "Hf4 -1.05 -0.91 -1.94", "C 0.46 -1.49 1.86", "H 1.09 1.20 2.15", "H -0.53 1.84 1.84", "H -0.24 0.82 3.25", "H -1.37 -0.45 1.39", "H 0.28 -2.34 1.21", "H 1.54 -1.28 1.87", "H 0.17 -1.75 2.88", "H 0.98 0.04 -0.14", "O 2.52 0.03 -1.12", "H 1.43 -1.29 -1.39", "O -2.61 0.03 -1.13", "O 0.17 0.64 -2.59", "O -1.60 -2.40 -3.32", "O 0.81 -1.99 -1.70", "N -1.85 -2.54 -0.68", "O -2.10 0.11 -3.63", "H -1.14 1.92 -0.45", "H -1.21 -3.27 -0.37", "H 2.69 -2.31 0.09", "H -2.41 -2.28 0.13", "H -2.33 2.89 0.09", "H -3.69 -1.17 -1.32", "Hf 1.96 1.59 -2.33", "N -1.81 2.62 -0.74", "H 2.76 2.93 0.08", "Hf -3.15 1.58 -2.29", "N 3.25 -2.56 -0.72", "Hf -3.12 -3.59 -2.28", "Hf -0.52 1.21 -4.56", "O -4.32 -1.91 -1.59", "N 3.27 2.62 -0.74", "Hf -2.73 -1.40 -4.97"]}, "run_times": ["the ground state of a slab in VASP, in PBEsol and then r²SCAN and then HSE06, with its answer to a field (140 atoms): 3,101 s on 16 vCPUs (Intel Xeon).", "a core hole of a slab in VASP, in PBEsol and then r²SCAN and then HSE06, 4 runs (140 atoms): 1,483 to 2,192 s each on 16 vCPUs (AMD EPYC, Intel Xeon)."]}